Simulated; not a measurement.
{"step": "CH2CH* + O* → CH2C* + OH*", "face": "Ir(111)", "about": "Part of a network of reactions for the thermal atomic layer deposition of Ir on itself. The slab was cut from the crystal at rev-vdW-DF2's lattice (a = 3.859 Å), and is 11.1 Å thick, with its lowest 67% of atoms held. In rev-vdW-DF2's tests of this slab with Cl, CO and an adatom, a finer k-mesh than the energies' moved an energy of adsorption by up to 0.02 eV (1.0%), a wider cell (where the site was the same) by 0.05 eV (2.3%), and more held layers by 0.06 eV (2.9%), where the percentages are of those energies' mean size.", "method": "Plane-wave PAW DFT in our DFT code. rev-vdW-DF2 made the structures and vibrations, from starts that learned potentials proposed, and r²SCAN+rVV10, optB88-vdW and RPBE are single points on those structures. optB88-vdW is close kin to rev-vdW-DF2, so their agreement shows little, and RPBE has no dispersion, so it binds large fragments too weakly. A star marks what is adsorbed. Each fragment is alone in its cell on a clean face, where a film that grows is crowded and rough. Energies are electronic, with no zero-point energy unless they say so. The slab is Ir96, with its lowest 64 atoms held, in a cell of 1.03 nm² by 27.5 Å, with a dipole correction. Its k-mesh is 2×2 shifted for structures and 3×3 shifted for energies, which are extrapolated from a Gaussian smearing of 0.2 eV. Each energy had a search for lower electronic states. rev-vdW-DF2's also tested for a magnet, and the other methods have spin only where it found one. Wavenumbers are with the slab held still, so by the reduced mass the stretch of a bond to one of its atoms is too low, by up to about half where that atom is much the lighter. Reactants and products are each at their lowest found, and apart, from runs that aren't among those timed here. Atoms count as bonded within 1.22 times the sum of their covalent radii plus 0.1 Å, and hollows of different stacking aren't told apart.", "search": "The learned potential PET-MAD began 18 scans and 40 guesses with the bonds half made, and refined the lowest, which it also tried at 24 other places. DFT tried 3 of the lowest paths, and a lower one may exist. Moves between sites and conformers are taken to be faster than the step. One calculator jumped between all these structures, which is the likely cause of any warning on its trajectory's energy.", "known_errors": ["Against 15 barriers of small molecules on Ru, Rh, Ir and NiAl, derived from measurements (three are those of functionals that match molecular beams, one of them RPBE), the mean absolute error was 0.41 eV (46% of the mean size) in rev-vdW-DF2, 0.50 (55%) in r²SCAN+rVV10, 0.35 (39%) in optB88-vdW and 0.16 (18%) in RPBE. On average rev-vdW-DF2 put the 7 from the gas 0.56 eV (77%) too low, the 5 splittings on the surface 0.29 eV (31%) too low and the 3 recombinations 0.28 eV (22%) too high. In rev-vdW-DF2, 29 differences between them of over 0.2 eV (0.87 on average) were 58% off, and 86% had the right sign. So rev-vdW-DF2 missed our pass mark (0.2 eV and 25%, with differences under 50% off and 85% right in sign). RPBE met it. Trends between faces are barely tested. No measured case had a halogen, a precursor or a large ligand, or was on Mo or a silicide.", "A random 162 steps were searched again on PET-MAD alone, about three times as hard and from another seed. In rev-vdW-DF2 its top was over 0.1 eV lower (about 14% of a typical barrier) in 24, and that much higher in 11. Only 10 of the lower ones were converged saddles that lead to the products, and those were at most 0.5 eV lower.", "As a test of the program alone, VASP made r²SCAN+rVV10 single points on the same structures for 1099 steps of smaller fragments without spin. Its barriers differed from our DFT code's by a mean 0.004 eV (0.6% of their mean size), and by at most 0.03."], "outcome": "The top is a saddle that was converged on DFT's forces, with a negative curvature along its mode. DFT relaxations from its two sides gave the structures before and after it. Those could stop at 0.05 eV/Å, so either may be a shelf and no true minimum.", "top_above_the_reactants_eV": {"rev-vdW-DF2": 1.24, "r²SCAN+rVV10": 1.25, "optB88-vdW": 1.32, "RPBE": 1.27, "range": "0.08 eV, 6% of their mean size (0.08 eV without RPBE)"}, "reaction_energy_eV": {"rev-vdW-DF2": -0.2, "r²SCAN+rVV10": -0.31, "optB88-vdW": -0.14, "RPBE": -0.22, "range": "0.17 eV, 78% of their mean size (0.17 eV without RPBE)", "signs": "agree"}, "rates": {"about": "By transition-state theory, at kT/h over the highest in free energy of the top and the two sides, with no tunnelling, diffusion or count of equivalent paths. Where two fragments meet, a constant is per site, and is to be multiplied by both coverages. The adsorbate's atoms vibrate harmonically on a rigid slab, with imaginary modes and those under 50 cm⁻¹ raised to that, which understates the entropy of what is loosely bound.", "°C": [200, 300, 400], "forward": {"rev-vdW-DF2_zero_point_change_to_the_top_eV": -0.15, "rev-vdW-DF2_prefactor_over_the_top_at_300_°C_per_s": "1.5e+13", "log10_rate_constant_per_s": {"rev-vdW-DF2": [1.5, 3.6, 5.1], "r²SCAN+rVV10": [1.4, 3.5, 5.0], "optB88-vdW": [0.7, 2.9, 4.5], "RPBE": [1.2, 3.4, 4.9], "range": [0.8, 0.7, 0.6], "range_without_RPBE": [0.8, 0.7, 0.6]}}, "backward": {"rev-vdW-DF2_zero_point_change_to_the_top_eV": -0.17, "rev-vdW-DF2_prefactor_over_the_top_at_300_°C_per_s": "6.8e+12", "log10_rate_constant_per_s": {"rev-vdW-DF2": [-0.7, 1.7, 3.4], "r²SCAN+rVV10": [-2.0, 0.6, 2.5], "optB88-vdW": [-1.0, 1.5, 3.2], "RPBE": [-1.3, 1.2, 3.0], "range": [1.3, 1.1, 0.9], "range_without_RPBE": [1.3, 1.1, 0.9]}}}, "in_rev-vdW-DF2": {"apart": {"CH2CH*": "C to 2 Ir; C to 1 Ir", "O*": "O to 3 Ir", "CH2C*": "C to 3 Ir; C to 1 Ir", "OH*": "O to 2 Ir"}, "along_the_path": {"before": {"eV_against_the_top_on_the_structures_mesh": -1.03, "parting_C1–H2_Å": 1.1, "forming_H2–O6_Å": 2.29, "bonded": "C to 2 Ir; C to 1 Ir; O to 3 Ir"}, "top": {"eV_against_the_top_on_the_structures_mesh": 0.0, "parting_C1–H2_Å": 1.35, "forming_H2–O6_Å": 1.31, "bonded": "C to 3 Ir; C to 1 Ir; O to 2 Ir"}, "after": {"eV_against_the_top_on_the_structures_mesh": -0.96, "parting_C1–H2_Å": 2.3, "forming_H2–O6_Å": 0.98, "bonded": "C to 3 Ir; C to 1 Ir; O to 2 Ir"}}, "at_the_top": {"bonds_to_the_slab_Å": {"C1–Ir(s)": [2.01, 2.17, 2.26], "C3–Ir(s)": [2.15], "O6–Ir(s)": [2.03, 2.17]}, "own_bonds_Å": {"C1–H2": 1.35, "C1–C3": 1.44, "C3–H4": 1.1, "C3–H5": 1.1}, "bader_charge_e": -0.87, "bader_charges_e": {"C1": -0.47, "H2": 0.38, "C3": -0.08, "H4": 0.06, "H5": 0.06, "O6": -0.82}, "work_function_eV": {"clean": 5.75, "with_it": 5.36}, "d_band_centre_of_the_bonded_atoms_when_clean_eV": -2.13, "largest_move_of_a_slab_atom_Å": 0.14, "wavenumbers_cm-1": "1544i 184 225 269 331 392 427 484 507 722 872 941 973 1149 1327 1400 2989 3065", "structure_Å": "C1 0.00 0.00 1.49; H2 0.74 -1.03 1.94; C3 -1.10 0.60 2.20; H4 -1.78 -0.05 2.76; H5 -0.92 1.58 2.67; O6 1.32 -2.14 1.54; Ir(s) 1.22 0.79 0.09; Ir(s) -0.22 -1.65 0.10; Ir(s) -1.61 0.78 0.11; Ir(s) 2.61 -1.63 0.06"}}, "run_times": ["a search for a fragment's poses with the learned potential PET-MAD (101 atoms): 114 s on 16 vCPUs (AMD EPYC).", "a search for a step's saddles with the learned potential PET-MAD (102 atoms): 1,165 s on 16 vCPUs (AMD EPYC).", "rev-vdW-DF2 search for a saddle and its ends in our DFT code, with the learned potential PET-MAD choosing the steps (102 atoms): 918 s on 16 vCPUs (AMD EPYC).", "rev-vdW-DF2 relaxation of a slab in our DFT code (96 atoms): 58 s on 16 vCPUs (AMD EPYC).", "rev-vdW-DF2 single point on a slab in our DFT code, with a search for lower electronic states, 3 runs (96 to 102 atoms): 30 to 478 s each on 16 vCPUs (AMD EPYC).", "r²SCAN+rVV10 single point on a slab in our DFT code, with a search for lower electronic states, 2 runs (96 to 102 atoms): 186 to 206 s each on 16 vCPUs (AMD EPYC).", "optB88-vdW single point on a slab in our DFT code, with a search for lower electronic states, 2 runs (96 to 102 atoms): 52 to 73 s each on 16 vCPUs (AMD EPYC).", "RPBE single point on a slab in our DFT code, with a search for lower electronic states, 2 runs (96 to 102 atoms): 39 to 50 s each on 16 vCPUs (AMD EPYC).", "rev-vdW-DF2 force constants of an adsorbate by finite differences in our DFT code (102 atoms): 654 s on 16 vCPUs (AMD EPYC)."]}